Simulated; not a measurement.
{"property": "capture of carriers at a defect's level", "host": "rutile TiO₂", "formula": "TiO2", "space_group": "P4_2/mnm", "defect": "Mg on a site of Ti", "symbol": "Mg_Ti", "level": "(0/-1)", "method": "Every value is calculated by DFT, and not measured, in our plane-wave PAW DFT code. Each is under its method's name: the screened hybrid HSE06; DD-r²SCAN, which is r²SCAN with a share of 1/ε∞ = 0.143 of unscreened exact exchange; the middle-range hybrid HISS; or plain r²SCAN, whose gap is too narrow. The cell has 144 sites, on r²SCAN's lattice, with one mean-value k-point and smooth cutoffs centred on 510 eV (HSE06 and HISS) and 540 eV (DD-r²SCAN and r²SCAN). Each charge's start came from a search of many sites, shapes and spins in r²SCAN and HSE06, on an earlier build. HSE06 relaxed those starts. To find two states that a downhill path joins, one charge's structure is then given the other charge and relaxed. Each method relaxed both states at those spins, and followed each along the line through the minima, with closed shells kept unpolarised. Lower electronic states were searched for at both minima's structures, and not at the other points. The points take a looser SCF tolerance than the default, which moved a test's energy by under 0.2 meV. Where the carrier leaves its orbital on the defect, the difference of the two curves is extended as a straight line. Levels have Kumagai and Oba's correction (Phys. Rev. B 89, 195205), and count from that method's own band edges. The ions beyond the cell are added, as a second vibration that a point charge displaces, to the relaxation energies, Huang–Rhys factors, light, barriers and cross-sections. Cross-sections follow Alkauskas, Yan and Van de Walle (Phys. Rev. B 90, 075202), on each method's anharmonic curves. All take HSE06's electron–phonon coupling with the bands within 26 meV of the edge, uncorrected for the cell's charge, and a point charge's Sommerfeld factor at HSE06's harmonic mean mass. That analysis is by our own code. There is no spin–orbit coupling, dispersion term, vibrational entropy or narrowing of the gap by vibrations.", "lab_check": {"result": "This kind missed most of the marks that were set before it was compared with measurements. Only its levels passed. The figures are HSE06's, mostly for Si, Ge and GaN, and no gate oxide or silicon nitride was checked.", "levels": "Passed in HSE06 and DD-r²SCAN, and missed in the other two. 55 of 57 were found, and missed by 0.13 eV on average (10% of the gap), and by up to 0.67. DD-r²SCAN's missed by 0.13, HISS's by 0.18 and r²SCAN's by 0.28. Differences within a host missed by 0.14 eV, which is 90% of their mean size, though those over 0.2 eV had the right sign in 93% of pairs. The only three in oxides (Ga₂O₃ and ZnO) were all about 0.4 eV too shallow (34 to 71% of their depth). HSE06's gaps of GaN and AlN are 8% too narrow, and the other hybrids' 5 to 16% too wide. Oxides' gaps may be further off.", "relaxation_energies": "Missed. 20 were too large by 0.17 eV on average (53% of the measured mean), as an offset and not a factor, and the other hybrids' were larger still. In GaN about 0.07 eV of that comes from how the measured ones are defined. Changes within a host were good to 28%, and those over 0.1 eV had the right sign in 96% of pairs. Ten phonon energies were 37% too low, largely as they leave out the ions beyond the cell.", "light": "Missed. All 16 energies were too low, by 0.45 eV on average (17%; DD-r²SCAN's missed by 12% and HISS's by 11%) and by up to 1.3 in ZnO, though changes over 0.2 eV within a host all had the right sign. Ten widths in GaN were within 11% on average, but their order was unreliable.", "cross_sections": "Missed badly. 30 of 44 got a value. The 16 that release under three times their relaxation energy were off by a median factor of 10, and by up to 10⁵. The other 14 were off by a median factor of about 6,000, and by up to 10¹⁰ or more, nearly all too low, as were all 7 at attractive centres.", "barriers": "Missed. The cross-sections' own had a value for only 11, which missed by 0.02 eV on average, or as much as their size. Of the 16 classical barriers on the curves, 8 were under 0.1 eV, and the rest were 0.12 to 2.3 eV. So a high barrier or a small cross-section here doesn't show that the real capture is slow."}, "known_error": "A random sample, of 69 levels of 25 defects, was repeated in HSE06 in a cell about twice as large, at one k-point. In gaps over 2 eV the levels moved by 0.3% of the gap on average, the relaxation energies by 1.5% of their mean and the barriers by 5% of theirs. In narrower gaps those were 1.3%, 7% and 27%, the last mostly in a few cases. Cross-sections typically moved under twofold, but at worst by over 10⁵ (in Ge). By the later, fuller set of those repeats, about one in nine distances between the minima, and one in seven Huang–Rhys factors, moved by 10% or more. Searching 26 crossings in all coordinates changed their barriers by about 20% of their mean, and lowered 5 by over 0.1 eV. In a small cell, VASP's HSE06 repeated 172 sums of the two relaxation energies to 0.3% of their mean in the wider gaps, and to 0.5% in the narrower. In one more it ended in another electronic state, and was 55% higher. A barrier that rests on an extended curve is rough. Searching 61 defects again, with three times the random moves, found a lower state at 7 of their 183 stable charges (4%).", "definitions": "Q is the mass-weighted distance along the straight line from the higher charge's minimum (x = 0) to the lower's (x = 1). A charge's relaxation energy is its energy at the other's structure above its own minimum. Its phonon energy is from the cell's curvature along Q about that minimum, and its Huang–Rhys factor counts the phonons in its relaxation. A barrier on the curves is the least classical energy at which the two states meet, with the carrier at its band's edge. Tunnelling or a crossing off the line can make a real activation energy far lower, and a repulsive centre's field adds to it. Marcus's is (released − λ)²/4λ, for the mean relaxation energy λ, where the two are within twofold. A capture is inverted if it releases more than the final charge's relaxation energy. Light's energies are vertical ones, between the level and that band's edge. They're given where they lie in the gap and both charges keep the carrier on the defect, and don't show that it glows. A width is at half height, for a Gaussian. It takes one vibration along the line for all those in the cell, and so is narrower than they would give wherever soft and stiff ones both take part. A cross-section is for direct capture by many phonons alone, into one final structure, and is the coefficient over √(3kT/m), with the density-of-states mass. It leaves out capture through excited or hydrogen-like states, other vibrations, Auger capture and light, so a real one can be far larger. The carrier is taken to be in its band, though many oxides trap holes by themselves. A host's atom between the sites, with an empty site beside it, has sometimes just swung aside by about 1 Å, with its bonds whole. A small v is a vacancy.", "notes_with_values_in_HSE06_unless_they_name_another_method": ["This host has a very soft polar vibration, so its values depend more than most on the cell and the lattice.", "In this host HSE06 traps a hole with no defect, about 0.23 eV from its band's edge, and an electron about 0.21 eV from its own. So a defect binds one only by as much as its level is deeper than that.", "Some of these results are doubtful; see the notes after them."], "band_gap_eV": {"HSE06": 3.42, "DD-r²SCAN": 3.47, "HISS": 4.16, "r²SCAN": 2.22}, "level_above_valence_band_eV": {"HSE06": 3.0, "DD-r²SCAN": 3.03, "HISS": 3.24}, "distance_between_the_minima_u½Å": {"HSE06": 1.68, "DD-r²SCAN": 1.69, "HISS": 1.44}, "longest_move_of_an_atom_Å": {"HSE06": 0.12, "DD-r²SCAN": 0.12, "HISS": 0.13}, "part_of_each_relaxation_energy_from_ions_beyond_the_cell_eV": 0.26, "states": [{"charge": 0, "net_spin_μB": 0, "structure_in_HSE06": "One Mg lies on a 6-fold site of Ti, with 6 O at 2.03 to 2.19 Å. Of the host's other atoms, these have drawn together: O–O from 2.78 to 1.44 Å. Of the host's other atoms, these have drawn apart: O–Ti from 1.95 to 2.99 Å.", "relaxation_energy_eV": {"HSE06": 0.95, "DD-r²SCAN": 0.89, "HISS": 1.12}, "phonon_energy_meV": {"HSE06": 47, "DD-r²SCAN": 45, "HISS": 62}, "Huang_Rhys_factor": {"HSE06": 17.0, "DD-r²SCAN": 17.0, "HISS": 17.0}}, {"charge": -1, "net_spin_μB": 1, "structure_in_HSE06": "One Mg lies on a 6-fold site of Ti, with 6 O at 2.03 to 2.19 Å. Of the host's other atoms, these have drawn together: O–O from 2.78 to 1.44 Å. Of the host's other atoms, these have drawn apart: O–Ti from 1.95 to 2.98 Å.", "relaxation_is_a_rough_one_from_an_extended_curve_in": "HSE06 and DD-r²SCAN", "relaxation_energy_eV": {"HSE06": 0.76, "DD-r²SCAN": 0.74, "HISS": 1.09}, "phonon_energy_meV": {"HSE06": 43, "DD-r²SCAN": 39, "HISS": 58}, "Huang_Rhys_factor": {"HSE06": 14.0, "DD-r²SCAN": 15.0, "HISS": 17.0}}], "electron_capture": {"reaction": "Mg_Ti(0) + e⁻ → Mg_Ti(-1)", "centre": "neutral", "energy_released_eV": {"DD-r²SCAN": 0.44, "HISS": 0.91}, "barrier_rests_on_an_extended_curve_in": "HSE06 and DD-r²SCAN", "barrier_on_the_curves_eV": {"HSE06": 0.05, "DD-r²SCAN": 0.03, "HISS": 0.01}, "Marcus's_barrier_eV": {"HSE06": 0.06, "DD-r²SCAN": 0.04, "HISS": 0.01}, "absorbed_light_that_frees_the_carrier_eV": {"HSE06": 1.37, "DD-r²SCAN": 1.32, "HISS": 2.04}, "no_cross_section": "No usable electron–phonon coupling was obtained."}, "hole_capture": {"reaction": "Mg_Ti(-1) + h⁺ → Mg_Ti(0)", "centre": "attractive", "energy_released_eV": {"HSE06": 3.0, "DD-r²SCAN": 3.03, "HISS": 3.24}, "Marcus's_barrier_eV": {"HSE06": 1.35, "DD-r²SCAN": 1.52, "HISS": 1.03}, "emitted_light_eV": {"HSE06": 2.05, "DD-r²SCAN": 2.15, "HISS": 2.12}, "its_width_at_0_K_eV": {"HSE06": 0.55, "DD-r²SCAN": 0.54, "HISS": 0.63}, "doubts_on_the_cross_section": "In HSE06 the capture releases over three times its relaxation energy, where one vibration gives far too little, and other routes usually take over. The coupling along the line is very weak, as it is where symmetry forbids it, so other vibrations, or a band just past the edge, may carry the capture. An attractive centre often captures much faster through its hydrogen-like states.", "direct_multiphonon_cross_section_at_300_K_cm²": {"HSE06": "under 1e-24", "DD-r²SCAN": "under 1e-24", "HISS": "under 1e-24"}, "in_HSE06": {"coupling_eV_per_u½Å": 0.0004, "coupling_taken_at": "Mg_Ti(-1)", "Sommerfeld_factor_at_300_K": 1.3}}, "agreement_between_methods": {"the_level_lies": {"in the gap's upper half": "HSE06, DD-r²SCAN and HISS"}, "the_lower_barrier_on_the_curves_is": {"the electron's": "HSE06, DD-r²SCAN and HISS"}, "the_electron's_capture_is": {"not inverted": "HSE06, DD-r²SCAN and HISS"}, "the_hole's_capture_is": {"inverted": "HSE06, DD-r²SCAN and HISS"}, "range_of_λ_among_the_hybrids_as_percent_of_its_mean": 32}, "atoms_in_HSE06": {"orbital_that_takes_the_carrier": "By Löwdin's projections at x = 0.5 and one k-point, which can make like atoms differ, it has 61% on Ti5 (mostly d), 12% on Ti1 (mostly d) and 6% on Ti2 (mostly d), and 11% on the half of the atoms that is furthest from the defect.", "bonds_and_near_distances_that_change_most_Å_from_0_to_-1": ["O10–Ti5 1.899 → 2.023", "Ti5–O8 1.918 → 2.040", "O7–Ti5 1.986 → 2.064", "O8–Ti3 2.005 → 1.929", "Ti4–O10 1.983 → 1.908", "Ti2–O10 1.955 → 1.881"], "columns": "atom | place at x = 0, in Å from the defect's middle | move to x = 1, in Å | moments at x = 0 and 1, in μB | Bader charges likewise", "nearest_atoms": ["Mg1 | 0.00 0.00 0.00 | -0.01 0.00 0.00 | 0.00 0.00 | 1.76 1.76", "O1 | 1.37 1.49 0.02 | -0.01 0.00 0.01 | 0.00 0.00 | -1.22 -1.23", "O2 | 0.89 -0.88 -1.60 | -0.01 0.00 0.01 | 0.00 0.00 | -1.24 -1.24", "O3 | 0.88 -0.89 1.62 | -0.01 -0.01 0.00 | 0.00 0.00 | -1.24 -1.25", "O4 | -1.02 0.93 -1.54 | -0.01 0.00 0.00 | 0.00 0.00 | -1.25 -1.25", "O5 | -1.02 0.90 1.55 | 0.00 0.00 0.00 | 0.00 0.00 | -1.25 -1.26", "O6 | -1.27 -1.78 -0.15 | -0.01 -0.01 -0.01 | 0.00 0.00 | -0.72 -0.72", "O7 | -3.74 -0.82 1.48 | 0.07 -0.03 -0.09 | 0.00 0.01 | -1.24 -1.24", "Ti1 | -4.73 0.03 0.08 | 0.05 0.03 0.03 | 0.00 0.09 | 2.46 2.42", "Ti2 | -4.74 -0.01 5.93 | 0.03 0.03 -0.07 | 0.00 0.04 | 2.45 2.43", "Ti3 | -7.00 2.34 4.46 | 0.01 -0.03 0.01 | 0.00 0.01 | 2.46 2.46", "Ti4 | -2.34 -2.20 4.54 | -0.02 0.02 0.01 | 0.00 0.01 | 2.45 2.44", "Ti5 | -4.68 0.02 3.02 | 0.02 0.02 -0.05 | 0.00 0.73 | 2.46 2.16", "O8 | -5.56 0.94 4.45 | -0.04 0.03 0.07 | 0.00 0.01 | -1.23 -1.23", "O9 | -5.56 0.97 1.50 | -0.04 0.03 -0.07 | 0.00 0.02 | -1.23 -1.23", "O10 | -3.76 -0.82 4.45 | 0.03 -0.03 0.07 | 0.00 0.02 | -1.22 -1.23"]}, "curves_in_HSE06": {"columns": "x | Q in u½Å | the cell's energy in eV above its own minimum, of Mg_Ti(0) | of Mg_Ti(-1). Brackets mark a point that the curve leaves out, as one charge's electrons are changing their state there or before it, and a dash one that wasn't obtained.", "points": ["-1.72 | -2.89 | 2.621 | –", "-1.29 | -2.17 | 1.418 | (1.768)", "-0.87 | -1.46 | 0.616 | (0.996)", "-0.44 | -0.74 | 0.150 | (0.548)", "0.00 | 0.00 | 0.000 | (0.389)", "0.25 | 0.42 | 0.046 | 0.301", "0.50 | 0.84 | 0.180 | 0.147", "0.75 | 1.26 | 0.397 | 0.038", "1.00 | 1.68 | 0.693 | 0.000", "1.48 | 2.50 | 1.477 | 0.146", "1.98 | 3.33 | 2.546 | 0.600", "2.50 | 4.20 | 3.934 | 1.398", "3.04 | 5.12 | 5.691 | 2.598"]}, "host_crystal": {"primitive_cell_Å": ["0.0000 0.0000 2.9532", "4.5962 0.0000 0.0000", "0.0000 4.5962 0.0000"], "supercell_matrix": [[3, 0, 2], [-3, 2, 0], [-3, 0, 2]], "nearest_image_Å": 12.8, "means_over_directions_in_r²SCAN": {"optical_permittivity": 7.0, "static_permittivity": 562.0, "mean_longitudinal_optical_phonon_meV": 95}, "masses_of_one_band_and_valley_in_HSE06": {"electron": {"density_of_states": 0.89, "harmonic_mean": 0.84}, "hole": {"density_of_states": 2.6, "harmonic_mean": 2.6}}}, "notes_on_the_results": {"notes_with_values_in_HSE06_unless_they_name_another_method": ["The search for starts, in HSE06 or r²SCAN, met a state well under its own lowest Mg_Ti(0), at this charge or another, in which the host had rearranged further or another defect had formed. That state wasn't taken as a start.", "This Mg_Ti(-1) lies 2.48 eV above the lowest that was found at that charge, and so is metastable. The level between the two charges' lowest states is at 0.52 eV from the valence band's edge.", "Mg_Ti(-1) is never the lowest charge (a negative U), by at least 0.10 eV: 0 and -2 are equal at 0.42 eV from the valence band's edge.", "In DD-r²SCAN the carrier changes its orbital on the defect between the minima. The curves keep to one orbital, so barriers beyond that change are less sure.", "In r²SCAN a carrier spread over the cell on relaxing, so there are no values."]}, "run_times": ["HSE06 relaxation and search for lower electronic states in our DFT code, 4 runs (144 atoms): 29 to 62 s each on one H100.", "HSE06 in our DFT code: both charges' relaxations, the points of both curves, and the searches for lower electronic states (144 atoms): 191 s on one H100.", "HSE06 relaxation of the perfect supercell, and band edges in the primitive cell, in our DFT code (144 atoms): 18 s on one H200.", "HSE06 electron–phonon couplings with the band edges in our DFT code (144 atoms): 92 s on one H100.", "DD-r²SCAN in our DFT code: both charges' relaxations, the points of both curves, and the searches for lower electronic states (144 atoms): 270 s on one H100.", "DD-r²SCAN relaxation of the perfect supercell, and band edges in the primitive cell, in our DFT code (144 atoms): 30 s on one H200.", "HISS in our DFT code: both charges' relaxations, the points of both curves, and the searches for lower electronic states (144 atoms): 303 s on one H100.", "HISS relaxation of the perfect supercell, and band edges in the primitive cell, in our DFT code (144 atoms): 29 s on one H100.", "r²SCAN in our DFT code: both charges' relaxations, the points of both curves, and the searches for lower electronic states (144 atoms): 938 s on 32 vCPUs (Intel Xeon 6975P-C).", "r²SCAN relaxation of the perfect supercell, and band edges in the primitive cell, in our DFT code (144 atoms): 14 s on 32 vCPUs (AMD EPYC)."]}